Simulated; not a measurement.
{"formula": "Na4Ra3P4", "space_group": "Immm", "property": "spin–orbit splittings at the band edges", "method": {"name": "r²SCAN with spin–orbit coupling", "program": "dft", "known_error": "In our tests on 11 semiconductors with no atom heavier than tellurium, r²SCAN's split-off energies were typically 5% under the measured ones (in Carrier and Wei, arXiv:cond-mat/0403409), while its gaps are usually too narrow, and its spin splittings have had only one test against measurement (Sakano et al., arXiv:1205.3005)."}, "notes": ["The bands, and so the gap, were made self-consistent with spin–orbit coupling, with no atom moved.", "The crystal has an inversion, which with time reversal keeps every level twofold, so no band's spins are split.", "Coordinates of k are in the reciprocal axes of the conventional cell.", "The remaining notes are on the crystal's structure and ground state.", "Nearly all the compounds of Ra from which the hull is built are copies of like elements' compounds, so a missing competing phase is likelier than usual."], "caution": "The crystal's structure or ground state is in some doubt; see the notes after the results.", "structure": {"cell": {"a": 4.907, "b": 7.493, "c": 16.217}, "sites": [["Na", "8l", 0, 0.3001, 0.3242], ["Ra", "2a", 0, 0, 0], ["Ra", "4j", 0.5, 0, 0.3722], ["P", "4h", 0, 0.1529, 0.5], ["P", "4i", 0, 0, 0.2086]], "relaxed_in": "r²SCAN+rVV10", "starting_structure": "a guess, made by putting other elements into another crystal's structure, with its cell estimated from like compounds, by learned potentials and a fit to DFT's volumes"}, "values": {"r²SCAN_gap_without_the_coupling_eV": 0.62, "r²SCAN_gap_with_the_coupling_eV": 0.63, "valence_top_at": "zone-boundary point k = (0, 0, 1)", "conduction_bottom_at": "near k = (0, 0.49, 0)", "valence_spin_splitting_meV": 0, "valence_spin_splitting_coefficient_α_eV_Å": 0, "conduction_spin_splitting_meV": 0, "conduction_spin_splitting_coefficient_α_eV_Å": 0}, "ground_state": {"method": "r²SCAN+rVV10", "program": "dft", "energy_above_hull_meV_per_atom": 0, "magnetic_order": "none"}, "notes_on_the_results": {"notes": ["Without the coupling, neither edge is a threefold level that lies clear of the other bands, so no split-off energy is given.", "The remaining notes are on the crystal's structure and ground state.", "At its size, the gap in r²SCAN+rVV10 is typically 20 to 40% too narrow, by our tests, and can be under half the real one."]}, "run_times": {"this_property": ["r²SCAN single point, 2 runs (11 atoms): 15 s (45 k-points) and 24 s (135 k-points) on 4 vCPUs (Intel Xeon).", "r²SCAN single point with band energies (11 atoms, 96 k-points, bands at 79 k-points): 15 s on 16 vCPUs (Intel Xeon).", "r²SCAN single point with band energies (11 atoms, 96 k-points, bands at 12 k-points): 30 s on 4 vCPUs (Intel Xeon).", "r²SCAN+SOC single point with band energies (11 atoms, 48 k-points, with a search for the band edges over many further k-points): 4.3 min on 16 vCPUs (Intel Xeon).", "Together these used 78 vCPU-minutes."]}}